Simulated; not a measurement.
{"formula": "PdPtIn2", "space_group": "P4/mmm", "property": "plasma frequency and Fermi velocity", "method": {"name": "r²SCAN", "program": "The DFT code and BoltzTraP2 26.3.1", "known_error": "In our tests on 28 metals, its plasma frequencies missed the measured ones by 13% in the median and were mostly too high, most of all in the magnets Fe and FeSn, at 1.7 and 2.6 times the measured."}, "notes": ["BoltzTraP2 interpolated the bands from 272 irreducible k-points. The sums over the Fermi surface are at 300 K, without spin–orbit coupling. The plasma frequency is Drude's, unscreened. All electrons are taken to have one mean free path λ, which isn't calculated. Correlations that make electrons heavier are left out."], "structure": {"cell": {"a": 4.584, "c": 3.342}, "sites": [["Pd", "1a", 0, 0, 0], ["Pt", "1c", 0.5, 0.5, 0], ["In", "2e", 0, 0.5, 0.5]], "relaxed_in": "r²SCAN", "starting_structure": "a calculated one from the Alexandria database"}, "values": {"plasma_frequency_eV": 7.54, "rms_fermi_velocity_1e5_m_per_s": 11.1, "resistivity_times_mean_free_path_1e-16_ohm_m2": 9.79, "lowest_plasma_frequency_eV": 7.35, "highest_plasma_frequency_eV": 7.63, "resistivity_times_mean_free_path_along_best_axis_1e-16_ohm_m2": 9.38, "resistivity_times_mean_free_path_along_worst_axis_1e-16_ohm_m2": 10.7}, "ground_state": {"method": "r²SCAN", "program": "dft", "energy_above_hull_meV_per_atom": 82, "magnetic_order": "none"}, "notes_on_the_results": {"notes": ["The plasma frequency is 7.63 eV in the ab plane and 7.35 along c, with a root mean square of 7.54. On their own k-mesh, these sums have 0.31 states per eV and atom at the Fermi level.", "The resistivity times λ is 9.38 × 10⁻¹⁶ Ω m² in the ab plane and 10.7 along c, with a harmonic mean of 9.79."]}, "run_times": {"this_property": ["r²SCAN single point with band energies, 3 runs (4 atoms, 576 k-points): from 11 s (bands at 110 k-points) to 23 s (bands at 320 k-points) on 4 vCPUs (Intel Xeon), summing to 47 s.", "BoltzTraP2, band interpolation and Boltzmann transport, 2 runs (4 atoms, 3 bands): 8 s (110 irreducible k-points) and 13 s (272 irreducible k-points) on 4 vCPUs (AMD EPYC).", "Together these used 4.5 vCPU-minutes."]}}